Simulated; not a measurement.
{"formula": "SrPdF6", "space_group": "R-3", "property": "lattice thermal conductivity", "of": {"temperature_K": 300}, "method": {"name": "harmonic phonons by finite displacements in r²SCAN", "program": "Our DFT code for the forces and phonopy 4.13 for the interpolation, with our own scripts for the force constants and sums", "known_error": "In our tests of r²SCAN, 11 of 136 crystals with a measured structure had an imaginary mode, and in 7 crystals whose lowest mode was at 20i to 73i cm⁻¹, VASP's lay within 9 cm⁻¹ of it."}, "notes": ["Wavevectors q are in the reciprocal axes of the conventional cell.", "The remaining notes are on the crystal's structure and ground state.", "In our tests on compounds of Rh, Ir, Pd, Pt or Au with oxygen or a halogen, the gap in r²SCAN was typically 30 to 50% narrower than HSE06's, which may itself be too wide."], "caution": "Some of these results are doubtful; see the notes after them.", "structure": {"cell": {"a": 5.281, "c": 15.099}, "sites": [["Sr", "3a", 0, 0, 0], ["Pd", "3b", 0, 0, 0.5], ["F", "18f", 0.0352, 0.3088, 0.4254]], "relaxed_in": "r²SCAN", "starting_structure": "a calculated one, made by putting other elements into a structure from the Materials Project or the Crystallography Open Database and relaxing it with the learned potential PET-OMat"}, "values": {"conductivity_W_per_m_K": null}, "ground_state": {"method": "r²SCAN", "program": "our DFT code", "energy_above_hull_meV_per_atom": 37, "magnetic_order": "none"}, "notes_on_the_results": {"notes": ["No conductivity was calculated, since the Boltzmann equation needs every phonon to be real.", "There are imaginary modes at 1 of the 4 wavevectors that were calculated. The lowest calculated mode is 25i cm⁻¹ at q = (1/2, 0, 1/2). It has 72% of its kinetic energy on F and 28% on Sr. F moves furthest. So the crystal would distort at 0 K, unless zero-point motion prevents it. Heat can make such a structure stable, which harmonic phonons can't show.", "The remaining notes are on the crystal's structure and ground state.", "The crystal lies 37 meV per atom above another structure of this formula, one built by analogy with a form of BaIrF₆, in space group R-3 too but with its atoms arranged differently."]}, "run_times": {"this_property": ["Our DFT code, r²SCAN single point, 43 runs: from 4 s (8 atoms, 128 k-points) to 27 s (16 atoms, 64 k-points) on 4 vCPUs (AMD EPYC), summing to 13 min.", "Our DFT code, r²SCAN DFPT permittivity and Born charges with their ground state (8 atoms, 5×5×5 k-mesh, further k-points of its own for the field's response): 10 s on 16 vCPUs (AMD EPYC).", "phonopy, phonon spectrum and thermal properties from given force constants (8 atoms): 4 s on 4 vCPUs (AMD EPYC).", "phonopy, phonon density of states from given force constants (8 atoms): 3 s on 4 vCPUs (AMD EPYC).", "Together these used 55 vCPU-minutes."]}}